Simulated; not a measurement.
{"material": "amorphous SiO₂/largely crystalline HfO₂ with an oxide layer of Pr", "family": "dipole layers between amorphous silica and largely crystalline hafnia", "design": {"dopant": "Pr", "codopant": null, "share": 50}, "added_cations_1e14_per_cm2": {"Pr": 7.26}, "method": "Learned potentials made this structure. NEP89 quenched the two films, and PET-MAD relaxed them, and then, with every mass set to 25 u, melted the middle of the stack at 5000 K, held it at 3200 K for 4.5 ps, cooled it to 1400 K in 9 ps and then to 100 K, and relaxed it. r²SCAN in our DFT code at 500 eV (PAW, Γ point, dipole correction) then relaxed it for up to 12 steps, towards 0.12 eV/Å. Atoms tagged 0 stayed where the potentials put them, and those tagged 2 moved as one body. The undoped stacks' and crystalline oxides' values were calculated beforehand in our DFT code, with the same PAW files. A threshold shift is the vacuum step of a blank, which is the same stack with a layer of HfO₂, less this stack's. The learned potential is poor for open 4f shells, so it melted La in place of Pr, and only the DFT relaxation tells the two apart. There Pr is trivalent, with its 4f electrons held in the core, so their levels are left out of the gap.", "check_against_measurements": "This method missed its check: for six elements, differences between mean shifts were 0.32 V off, where 0.25 was allowed and predicting no change gives 0.44. That supports a large change's direction, and not its size. The other quantities are unchecked. No measured shift was compared for Pr.", "limits": "There is no silicon channel, gate metal or fixed charge, and the layer was put at the interface by hand. The potentials have no explicit long-range electrostatics. PET-MAD's energies favour large dipoles more than r²SCAN's do, so it probably exaggerates differences between layers. The slab's free faces can set its gap. The melt's height is fixed by an assumed volume for each oxide, which the added thickness mostly repeats.", "note": "This is one small glass. Its step scatters from glass to glass by 0.6 to 1.2 V, depending on the layer, so only the mean of many is a prediction. A state's shares are as our DFT code divides it among the atoms, and another division would give other shares.", "caution": "Some of these results are doubtful; see the notes after them.", "zero_of_the_shifts": "The blank only adds HfO₂ to HfO₂, which should shift nothing, yet its vacuum step lies 0.26 ± 0.05 V from that of the stack with no layer, for an unknown cause. So the zero of these shifts is unsure by about that much, and those from the blank were mostly more negative than the measured ones.", "threshold_shift_of_all_cells_V": {"mean": -0.682, "standard_error": 0.071, "cells": 128, "mean_from_the_stack_with_no_layer": -0.417}, "r2SCAN": {"vacuum_step_hafnia_less_silica_eV": -1.006, "slab_gap_eV": 3.612, "highest_filled_state_shares": {"O": 0.95, "Si": 0.0, "Hf": 0.04, "Pr": 0.01}, "lowest_empty_state_shares": {"O": 0.42, "Si": 0.0, "Hf": 0.55, "Pr": 0.03}, "threshold_shift_V": -0.639, "largest_force_left_eV_per_angstrom": 1.699, "dopants": {"Pr": {"effective_coordination_number": 5.42, "oxygen_bond_angstrom": 2.414, "share_of_its_oxygens_on_Si": 0.41, "share_of_its_oxygens_on_Hf": 0.62}}, "Si_O_Si_bridges": 43, "oxygens_on_one_Si": 11, "O_O_bonds": 0}, "structure_from_the_learned_potentials": {"cell_angstrom": [10.5, 10.5, 29.0], "elements": "O Si Si O O Si Si O O Si O O Si O O O O O Si O O O O O O O O O Si O O Si O O O Si Si O O O Si O O O Si O O Si O O Si Si Si O Si O O O O Si O O Si Si Si O Si Si O O O O O O Hf O Hf Hf O O O O Hf Hf O Hf O O O O O O Hf Hf O O Hf Hf O O Hf O O Hf Hf O O O O Hf Hf O O Hf O O Hf O O O O O Hf O O Hf O Hf O Hf O O O O Hf O O O Hf O O O O Hf O Pr O Pr O Pr Pr O O O Pr O Pr O O Pr O O Pr O", "tags": "01110100000101101000111101010101000000001111011110100011100101011101100111221122212122111222121122112212222111121121112212121211122222121122112111111111111111111111", "positions_angstrom": [[0.079, 10.281, 7.443], [8.784, 4.674, 10.735], [5.247, 5.069, 10.053], [1.22, 3.835, 9.584], [1.404, 2.57, 7.239], [6.835, 3.803, 8.734], [5.028, 10.358, 6.807], [2.867, 2.865, 5.129], [10.083, 4.404, 7.463], [9.795, 4.608, 5.851], [2.537, 8.238, 8.212], [8.185, 3.644, 9.609], [1.362, 2.436, 5.618], [0.161, 10.236, 11.995], [6.357, 1.062, 10.468], [9.0, 10.304, 5.284], [7.624, 9.918, 13.114], [5.268, 10.115, 8.386], [1.043, 3.939, 8.039], [8.203, 4.44, 5.5], [8.976, 8.998, 9.034], [5.154, 5.199, 11.624], [3.95, 0.76, 13.276], [1.278, 9.874, 9.585], [4.459, 1.349, 6.504], [2.798, 8.782, 12.733], [0.972, 0.906, 5.227], [7.125, 5.374, 14.632], [0.024, 10.211, 5.806], [2.017, 4.102, 12.175], [4.045, 9.175, 6.274], [3.568, 1.869, 14.498], [6.815, 3.069, 7.283], [0.403, 8.743, 5.284], [2.076, 5.134, 7.644], [9.358, 0.05, 8.495], [3.682, 5.298, 7.866], [0.218, 3.483, 5.091], [10.279, 6.094, 5.402], [7.656, 1.917, 5.164], [7.922, 5.832, 13.28], [8.595, 0.275, 19.624], [6.418, 5.422, 8.923], [4.209, 3.306, 14.05], [0.621, 7.326, 6.024], [3.833, 5.518, 9.452], [4.251, 1.485, 15.903], [5.607, 10.238, 10.004], [6.461, 8.937, 10.572], [2.228, 7.192, 5.814], [0.571, 0.424, 10.632], [4.264, 2.882, 5.975], [7.805, 0.562, 6.029], [8.265, 0.832, 7.574], [3.991, 9.82, 12.426], [5.515, 3.431, 9.695], [4.163, 10.287, 10.864], [6.435, 10.212, 6.025], [4.238, 3.925, 7.232], [9.264, 7.75, 10.127], [4.31, 6.599, 7.113], [0.414, 7.642, 10.14], [3.308, 7.849, 6.823], [1.086, 3.377, 11.106], [1.051, 8.396, 8.808], [9.786, 0.965, 9.734], [7.058, 3.302, 5.712], [7.079, 8.732, 12.122], [1.971, 2.077, 14.5], [5.545, 3.432, 5.096], [0.199, 7.421, 7.609], [10.052, 3.911, 11.436], [3.98, 7.013, 20.202], [0.901, 9.938, 15.369], [4.175, 3.586, 22.383], [0.293, 3.589, 23.858], [3.208, 7.272, 16.438], [3.858, 5.091, 19.074], [5.59, 5.341, 21.9], [3.061, 5.336, 22.095], [2.735, 0.085, 23.906], [9.067, 6.897, 20.236], [6.838, 1.836, 23.484], [1.21, 3.717, 18.048], [8.312, 5.337, 22.096], [6.839, 8.835, 23.484], [7.953, 3.67, 20.371], [0.008, 2.81, 19.292], [9.606, 1.7, 14.304], [7.984, 7.085, 23.908], [5.544, 3.589, 23.856], [5.588, 1.839, 21.898], [0.099, 0.82, 19.04], [1.59, 8.834, 23.485], [7.124, 10.214, 15.886], [4.339, 3.5, 20.344], [1.589, 5.335, 23.486], [4.176, 7.087, 22.385], [6.662, 2.361, 13.696], [10.28, 9.06, 18.854], [1.589, 1.836, 23.484], [0.294, 0.089, 23.857], [4.216, 5.809, 17.235], [9.426, 3.586, 22.384], [9.426, 7.088, 22.384], [0.293, 7.091, 23.86], [0.339, 1.84, 21.9], [7.566, 2.194, 16.227], [9.595, 0.414, 17.132], [0.502, 1.379, 15.637], [7.382, 5.636, 20.23], [3.062, 8.835, 22.096], [1.307, 7.673, 17.145], [6.208, 2.8, 20.033], [7.985, 0.085, 23.906], [1.376, 1.548, 17.51], [10.253, 8.824, 16.703], [9.315, 8.276, 15.05], [2.734, 7.083, 23.908], [3.061, 1.838, 22.095], [1.863, 5.474, 18.937], [8.311, 8.837, 22.096], [7.801, 0.974, 14.389], [2.735, 3.586, 23.909], [3.185, 3.38, 18.079], [9.425, 0.087, 22.382], [4.441, 10.482, 20.251], [5.054, 8.73, 19.572], [4.695, 7.725, 15.219], [4.174, 0.087, 22.383], [5.543, 0.091, 23.856], [0.34, 5.341, 21.901], [8.311, 1.838, 22.094], [5.543, 7.09, 23.859], [8.309, 8.642, 19.331], [0.34, 8.84, 21.9], [8.452, 7.969, 17.481], [1.769, 10.486, 19.609], [6.84, 5.335, 23.485], [5.59, 8.84, 21.901], [6.069, 4.706, 19.007], [3.722, 8.689, 18.03], [7.985, 3.585, 23.908], [7.534, 0.69, 17.579], [8.915, 6.142, 10.017], [5.886, 3.597, 15.736], [6.026, 1.805, 18.396], [1.627, 8.026, 19.649], [2.348, 6.386, 14.716], [4.163, 6.791, 13.171], [7.033, 7.936, 15.578], [7.742, 4.824, 11.984], [0.461, 3.699, 16.217], [5.331, 8.944, 12.77], [0.849, 4.613, 14.126], [6.555, 9.569, 18.469], [0.277, 8.507, 13.255], [9.523, 6.041, 13.457], [1.383, 1.778, 11.048], [5.312, 2.514, 11.911], [8.684, 8.255, 11.541], [7.007, 7.234, 12.986], [3.543, 0.951, 18.214], [6.637, 7.436, 19.802]]}, "structure_after_r2SCAN": {"cell_angstrom": [10.5, 10.5, 29.0], "elements": "O Si Si O O Si Si O O Si O O Si O O O O O Si O O O O O O O O O Si O O Si O O O Si Si O O O Si O O O Si O O Si O O Si Si Si O Si O O O O Si O O Si Si Si O Si Si O O O O O O Hf O Hf Hf O O O O Hf Hf O Hf O O O O O O Hf Hf O O Hf Hf O O Hf O O Hf Hf O O O O Hf Hf O O Hf O O Hf O O O O O Hf O O Hf O Hf O Hf O O O O Hf O O O Hf O O O O Hf O Pr O Pr O Pr Pr O O O Pr O Pr O O Pr O O Pr O", "tags": "01110100000101101000111101010101000000001111011110100011100101011101100111221122212122111222121122112212222111121121112212121211122222121122112111111111111111111111", "positions_angstrom": [[0.079, 10.281, 7.443], [8.826, 4.544, 10.658], [5.241, 4.848, 10.096], [1.278, 3.809, 9.578], [1.404, 2.57, 7.239], [6.86, 3.681, 8.776], [5.028, 10.358, 6.807], [2.867, 2.865, 5.129], [10.083, 4.404, 7.463], [9.795, 4.608, 5.851], [2.537, 8.238, 8.212], [8.266, 3.489, 9.535], [1.362, 2.436, 5.618], [0.079, 10.171, 12.005], [5.944, 0.777, 10.711], [9.0, 10.304, 5.284], [7.349, 9.697, 12.9], [5.268, 10.115, 8.386], [1.043, 3.939, 8.039], [8.203, 4.44, 5.5], [8.984, 8.965, 9.02], [5.045, 4.867, 11.672], [3.671, 0.305, 13.079], [1.22, 9.817, 9.585], [4.459, 1.349, 6.504], [2.544, 8.33, 12.617], [0.972, 0.906, 5.227], [7.114, 5.065, 14.541], [0.024, 10.211, 5.806], [2.094, 3.923, 12.159], [4.045, 9.175, 6.274], [3.21, 1.171, 14.482], [6.815, 3.069, 7.283], [0.403, 8.743, 5.284], [2.076, 5.134, 7.644], [9.358, 0.05, 8.495], [3.682, 5.298, 7.866], [0.218, 3.483, 5.091], [10.279, 6.094, 5.402], [7.656, 1.917, 5.164], [7.898, 5.579, 13.191], [8.831, -0.805, 20.142], [6.442, 5.284, 9.042], [3.954, 2.617, 14.283], [0.621, 7.326, 6.024], [3.877, 5.424, 9.465], [3.633, 0.368, 15.787], [5.405, 9.962, 10.015], [6.349, 8.671, 10.46], [2.228, 7.192, 5.814], [0.522, 0.339, 10.655], [4.264, 2.882, 5.975], [7.805, 0.562, 6.029], [8.265, 0.832, 7.574], [3.766, 9.346, 12.274], [5.543, 3.232, 9.713], [3.909, 9.706, 10.689], [6.435, 10.212, 6.025], [4.238, 3.925, 7.232], [9.242, 7.642, 10.051], [4.31, 6.599, 7.113], [0.397, 7.571, 10.14], [3.308, 7.849, 6.823], [1.126, 3.266, 11.064], [1.048, 8.347, 8.826], [9.761, 0.938, 9.757], [7.058, 3.302, 5.712], [6.886, 8.42, 12.022], [1.624, 1.548, 14.357], [5.545, 3.432, 5.096], [0.199, 7.421, 7.609], [10.091, 3.777, 11.408], [3.834, 6.163, 19.964], [0.596, 9.463, 15.256], [3.874, 2.642, 22.131], [-0.007, 2.645, 23.605], [3.089, 6.512, 16.326], [3.786, 4.297, 18.831], [5.29, 4.397, 21.648], [2.76, 4.392, 21.843], [2.434, -0.859, 23.654], [9.007, 5.986, 19.951], [6.538, 0.891, 23.231], [1.043, 3.053, 17.948], [8.012, 4.393, 21.843], [6.539, 7.891, 23.232], [7.796, 2.73, 20.071], [-0.066, 2.218, 19.327], [9.265, 1.239, 14.344], [7.684, 6.141, 23.655], [5.243, 2.645, 23.603], [5.287, 0.895, 21.646], [-0.076, 0.194, 19.207], [1.289, 7.89, 23.233], [6.711, 9.736, 15.58], [4.083, 2.63, 20.076], [1.289, 4.391, 23.234], [3.876, 6.143, 22.132], [6.457, 2.224, 13.501], [10.166, 8.3, 18.615], [1.289, 0.892, 23.231], [-0.007, -0.855, 23.605], [4.247, 5.019, 16.978], [9.126, 2.642, 22.131], [9.125, 6.144, 22.132], [-0.008, 6.147, 23.607], [0.038, 0.896, 21.648], [7.124, 1.711, 16.116], [9.226, -0.179, 17.24], [0.222, 0.876, 15.613], [7.384, 4.726, 19.851], [2.761, 7.891, 21.843], [1.198, 7.13, 16.855], [5.965, 1.962, 19.891], [7.684, -0.859, 23.654], [1.08, 0.897, 17.482], [10.059, 8.227, 16.566], [9.01, 7.94, 14.881], [2.434, 6.139, 23.656], [2.76, 0.894, 21.842], [1.818, 4.878, 18.568], [8.011, 7.893, 21.843], [7.427, 0.694, 14.184], [2.435, 2.641, 23.657], [3.005, 2.668, 17.825], [9.125, -0.857, 22.13], [4.202, 9.546, 20.038], [5.0, 7.879, 19.404], [4.489, 7.048, 15.067], [3.874, -0.857, 22.13], [5.242, -0.854, 23.604], [0.04, 4.397, 21.649], [8.011, 0.893, 21.841], [5.242, 6.146, 23.607], [8.279, 7.838, 19.247], [0.039, 7.896, 21.647], [8.314, 7.218, 17.304], [1.59, 9.77, 19.524], [6.54, 4.391, 23.233], [5.29, 7.895, 21.648], [5.924, 3.824, 18.731], [3.656, 7.88, 17.867], [7.685, 2.641, 23.656], [7.194, 0.055, 17.235], [8.987, 6.001, 9.919], [5.735, 3.421, 15.57], [5.714, 0.894, 18.352], [1.542, 7.338, 19.426], [2.183, 5.694, 14.628], [3.764, 6.351, 13.004], [6.835, 7.405, 15.486], [7.724, 4.663, 11.845], [0.196, 3.097, 16.161], [5.112, 8.465, 12.632], [0.626, 4.102, 14.091], [6.592, 8.864, 18.45], [0.025, 8.29, 13.14], [9.503, 5.729, 13.394], [1.422, 1.672, 10.995], [4.824, 2.292, 11.929], [8.586, 8.04, 11.466], [6.975, 6.962, 12.929], [3.284, 0.22, 18.094], [6.562, 6.517, 19.614]]}, "notes_on_the_results": {"known_limit": "Where our DFT code holds a lanthanide's 4f shell in the core, it uses pslibrary's PAW files with an added f projector. That projector was set by agreement with VASP, so a repeat in VASP isn't wholly independent. "}, "run_times": ["melt and quench of 2 cells with the learned potential PET-MAD, 64 runs (164 atoms): 1,977 to 4,476 s each on 4 vCPUs (AMD EPYC, Intel Xeon).", "r²SCAN relaxation in our DFT code, 128 runs (164 atoms): 141 to 1,120 s each on 16 vCPUs (AMD EPYC, Intel Xeon).", "HSE06 single point in our DFT code, 4 runs (164 atoms): 504 to 854 s each on 16 vCPUs (AMD EPYC, Intel Xeon)."]}